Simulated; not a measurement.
{"material": "amorphous As₁₈Ge₁₄Ga₆Se₆₂", "nominal_atomic_percent": {"As": 18.0, "Ga": 6.0, "Ge": 14.0, "Se": 62.0}, "how_its_cells_were_made": "A learned potential (a NEP) cooled 6 melts of about 100 atoms (starting temperature 1200 K) at 0.7 K/ps, under 0.3 GPa, and another, PET-MAD, annealed them. VASP, in r²SCAN+rVV10 without spin, then relaxed each glass's atoms and volume at 0 K. The melts were cooled under a load, which was chosen to bring six trial glasses near their measured densities. So fast a quench leaves more disorder than a real glass has, and the composition may really crystallise or unmix.", "cell": "Number 1 of 6. One cell's values scatter about the glass's.", "atoms_in_the_cell": {"As": 18, "Ga": 6, "Ge": 14, "Se": 62}, "structure": {"method": "A learned potential's quench, last relaxed in r²SCAN+rVV10 by our DFT code.", "cubic_cell_side_angstrom": 14.344, "positions_angstrom": {"As": [[13.97, 12.95, 13.16], [2.29, 11.72, 12.36], [1.64, 3.03, 9.42], [4.11, 5.03, 2.82], [11.21, 0.7, 12.44], [6.1, 4.67, 14.12], [6.35, 2.75, 6.68], [0.81, 3.02, 2.57], [4.52, 0.84, 11.82], [0.46, 0.52, 11.46], [1.49, 8.45, 5.17], [0.09, 7.73, 0.64], [14.11, 0.51, 0.41], [0.08, 13.24, 2.6], [11.89, 8.76, 6.72], [12.09, 11.98, 5.9], [4.94, 4.24, 10.38], [10.21, 14.07, 8.4]], "Ga": [[4.68, 13.49, 2.59], [10.58, 5.75, 5.56], [13.08, 1.69, 8.4], [4.58, 10.65, 5.05], [12.1, 5.28, 8.31], [8.64, 9.95, 4.68]], "Ge": [[12.34, 5.05, 1.3], [2.24, 6.23, 9.87], [9.62, 6.47, 1.01], [9.33, 6.62, 9.16], [7.09, 13.42, 5.01], [8.21, 0.06, 10.88], [3.43, 8.72, 7.66], [5.29, 11.98, 13.86], [7.62, 11.07, 2.08], [13.36, 0.63, 5.19], [7.85, 7.25, 12.21], [4.7, 2.71, 3.38], [0.59, 8.68, 12.03], [7.82, 4.49, 3.58]], "Se": [[14.25, 13.01, 6.24], [8.59, 5.36, 11.03], [3.52, 7.24, 5.81], [12.92, 3.65, 3.11], [14.19, 5.42, 14.23], [7.57, 6.47, 2.24], [1.25, 1.78, 13.28], [12.9, 3.63, 9.8], [3.85, 11.63, 1.36], [9.8, 10.52, 2.67], [2.14, 8.24, 13.76], [4.29, 2.16, 5.68], [5.73, 14.29, 13.81], [10.34, 4.39, 0.16], [4.48, 10.82, 11.96], [1.09, 10.53, 10.66], [7.99, 1.1, 5.85], [5.71, 6.79, 13.08], [5.05, 10.38, 7.38], [6.39, 9.62, 3.63], [4.0, 2.26, 9.29], [0.11, 6.84, 10.65], [1.15, 9.34, 7.41], [12.73, 9.96, 4.73], [11.65, 12.74, 12.87], [0.96, 1.96, 4.76], [11.97, 1.5, 0.31], [13.03, 8.9, 13.39], [2.49, 10.29, 3.99], [7.68, 8.25, 8.67], [1.09, 1.25, 7.95], [3.8, 4.55, 0.47], [6.92, 2.59, 2.47], [1.82, 5.08, 3.43], [11.51, 7.41, 9.46], [8.35, 11.83, 6.2], [3.56, 1.16, 2.04], [7.76, 9.18, 10.83], [12.35, 14.0, 9.45], [11.76, 1.86, 6.39], [5.95, 13.96, 10.31], [1.97, 4.94, 7.92], [2.99, 4.83, 11.64], [12.89, 5.78, 6.1], [6.13, 3.04, 12.14], [7.31, 10.78, 14.13], [13.94, 11.5, 1.23], [11.74, 10.78, 8.01], [7.25, 13.45, 2.53], [6.6, 4.95, 5.53], [9.46, 8.13, 13.71], [4.68, 13.12, 5.04], [9.49, 8.02, 5.92], [9.64, 4.78, 7.67], [10.03, 4.0, 4.04], [3.96, 7.83, 9.77], [2.44, 13.57, 10.76], [8.86, 0.46, 13.13], [11.55, 7.13, 2.24], [9.17, 1.7, 9.48], [9.12, 12.46, 9.91], [12.25, 14.03, 3.33]]}}, "density": {"method": "The volume that VASP's r²SCAN+rVV10 gave after the learned potential's quench.", "known_error": "It was about 4% under the measured density in 32 chalcogenide glasses and films.", "g_per_cm3": 4.32}, "thermal_conductivity": {"method": "Calculated by the harmonic theory of Allen and Feldman, in r²SCAN+rVV10 without spin, by our plane-wave PAW DFT code. That relaxed the cell's atoms again at its volume, to 0.003 eV/Å, and found its force constants by perturbation theory, at 420 eV and Γ. They were interpolated to 4×4×4 wavevectors, with the long-ranged forces of the Born charges. A mode's diffusivity sums its couplings to the others by the heat flux, and we gave that sum's delta function a Gaussian's standard deviation of 0.41 meV, which is four spacings of the lower half of the modes. The modes have Bose–Einstein statistics, and the structure is frozen at every temperature. Anharmonicity, the long free paths of sound waves, any electrons' heat and a film's interfaces are left out.", "known_error": "It usually reads low, and it failed its check on changes. For about 35 chalcogenide glasses and films at room temperature, it gave a median of about 0.75 of the measured value, and 0.6 to 1.15 for eight in ten. Most bulk selenides read about 0.7, as did Ge₂Sb₂Te₅, the best-measured film, while one laboratory's films and two Te-rich glasses mostly read high. It followed the changes among bulk Ge–Ga–Se glasses, but among like tellurides it did worse than assuming none. Other temperatures are unchecked, and many such glasses soften or crystallise below 600 K.", "at_300_k_w_per_m_k": 0.146, "along_x_y_and_z_at_300_k_w_per_m_k": [0.147, 0.148, 0.144], "by_temperature_w_per_m_k": {"100 K": 0.129, "150 K": 0.138, "200 K": 0.143, "250 K": 0.145, "300 K": 0.146, "400 K": 0.148, "500 K": 0.148, "600 K": 0.149}}, "dielectric_response": {"method": "Perturbation theory in r²SCAN+rVV10 by our DFT code, on one shifted k-point, with the ions' part from the harmonic modes at Γ. One soft mode can dominate that part in a cell.", "known_error": "These weren't checked against measurements, and defect levels in a quenched cell's gap can inflate them. In 99 chalcogenide cells the electronic constant was a median 6% above that of a method in VASP, and the static one 9%.", "electronic_dielectric_constant": 7.01, "static_dielectric_constant": 11.3, "mean_born_charges_e": {"As": 1.73, "Ga": 2.34, "Ge": 2.42, "Se": -1.28}}, "run_times": ["r²SCAN+rVV10 relaxation, perturbation theory with a field and Allen–Feldman sums in our DFT code (100 atoms): 3,258 s on 16 vCPUs (AMD EPYC)."]}